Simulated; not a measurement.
{"formula": "C14H14CdN4S2", "space_group": "P2_1/c", "property": "relaxed structure and formation energy", "method": {"name": "r²SCAN+rVV10", "program": "dft", "known_error": "On molecular and organic crystals with hydrogen in our tests, none with a Hubbard U, it put 14 formation energies 0.1 eV per atom below their measured enthalpies, and made volumes 5% too small, on average. Its competing phases and elements may have used any of our builds. Put on one zero, their energies agreed within 0.13 meV per atom in nine of ten, but about one magnetic run in fifty ended in another state."}, "notes": ["The hull is built from a list of measured and predicted phases of these elements, in the same method. Most of those were relaxed by a learned potential and then loosely by DFT, which in a few left the potential's cell as it was.", "The formation energy leaves out zero-point energy, which matters with so much hydrogen, and in our tests those of compounds rich in N–H bonds lay 0.06 to 0.19 eV per atom below their measured enthalpies.", "An organic compound can lie far above the hull and still keep, since its bonds change only over high barriers.", "The groups are judged by their atoms' distances, and leave out bonds to metals.", "A label such as C1 counts that element's sites, in the structure's order.", "The formation energy is relative to hcp Cd, graphite, N₂ molecules, H₂ molecules and orthorhombic S₈.", "Our list of phases has no other structure of this formula, so none was compared.", "The gap in r²SCAN+rVV10 is typically 20 to 30% too narrow, by our tests."], "structure": {"cell": {"a": 10.998, "b": 5.756, "c": 12.876, "beta": 101.73}, "sites": [["Cd", "2a", 0, 0, 0], ["C", "4e", 0.0886, -0.0054, 0.4031], ["C", "4e", 0.2656, 0.239, 0.7148], ["C", "4e", 0.2717, 0.0914, 0.1386], ["C", "4e", 0.347, 0.0518, 0.7261], ["C", "4e", 0.3583, 0.1115, 0.0737], ["C", "4e", 0.434, 0.0307, 0.6617], ["C", "4e", 0.4389, 0.2004, 0.5856], ["N", "4e", 0.0862, 0.1782, 0.4417], ["N", "4e", 0.1849, 0.5933, 0.6226], ["H", "4e", 0.156, 0.6376, 0.6905], ["H", "4e", 0.1977, 0.2541, 0.765], ["H", "4e", 0.2196, 0.7381, 0.5941], ["H", "4e", 0.3428, 0.5784, 0.2862], ["H", "4e", 0.3606, -0.0188, 0.0132], ["H", "4e", 0.4978, 0.6148, 0.172], ["H", "4e", 0.5063, 0.1866, 0.5351], ["S", "4e", 0.0949, 0.7378, 0.3501]], "relaxed_in": "r²SCAN+rVV10", "before_relaxation": {"source": "a measured one from the Crystallography Open Database", "space_group": "P2_1/c", "cell": {"a": 11.113, "b": 5.855, "c": 13.171, "beta": 100.47}, "sites": [["Cd", "2a", 0, 0, 0], ["C", "4e", 0.089, 0.0014, 0.4059], ["C", "4e", 0.2635, 0.225, 0.7115], ["C", "4e", 0.2668, 0.1084, 0.138], ["C", "4e", 0.3465, 0.0503, 0.7223], ["C", "4e", 0.3526, 0.1181, 0.0757], ["C", "4e", 0.4337, 0.0375, 0.6597], ["C", "4e", 0.4362, 0.2026, 0.5878], ["N", "4e", 0.0779, 0.1809, 0.4361], ["N", "4e", 0.1773, 0.5709, 0.6242], ["H", "4e", 0.1545, 0.5978, 0.6853], ["H", "4e", 0.2048, 0.2314, 0.7536], ["H", "4e", 0.2129, 0.699, 0.6061], ["H", "4e", 0.3443, 0.5611, 0.2723], ["H", "4e", 0.355, 0.0065, 0.0258], ["H", "4e", 0.4897, 0.5821, 0.1669], ["H", "4e", 0.4949, 0.1958, 0.5457], ["S", "4e", 0.1063, 0.7433, 0.3611]]}}, "values": {"formation_energy_eV_per_atom": -0.051, "energy_above_hull_meV_per_atom": 196, "cohesive_energy_eV_per_atom": 4.83, "band_gap_eV": 3.89, "gap_is_direct": true, "least_direct_gap_eV": 3.89, "density_g_per_cm3": 1.73, "volume_Å3_per_atom": 11.4, "magnetic_order": "none", "covalent_groups_of_non_metals_per_formula_unit": {"CNS": 2, "C6H7N": 2}, "dimensions_of_bonding": 1, "is_polar": false, "nearest_neighbours_Å": {"N–H": 1.02, "C–H": 1.08, "C–N": 1.17, "C–C": 1.39, "C–S": 1.64, "Cd–N": 2.28}, "neighbours": {"Cd": "4 N (2 at 2.28 and 2 at 2.37 Å) and 2 S at 2.74 Å [CdN₄S₂ octahedron, angles 86 to 94°]", "C1": "1 N at 1.17 Å and 1 S at 1.64 Å (N–C–S 179°)", "C2, C4, C5, C6 and C7": "1 H at 1.08 to 1.09 Å and 2 C at 1.39 to 1.40 Å (C–C–C 119 to 121°)", "C3": "2 C at 1.39 and 1.40 Å and 1 N at 1.42 Å", "N1": "1 C at 1.17 Å and 1 Cd at 2.28 Å (C–N–Cd 157°)", "N2": "2 H at 1.02 Å (108° apart), 1 C at 1.42 Å and 1 Cd at 2.37 Å (C–N–Cd 113°)", "H1": "1 N at 1.02 Å, facing 1 S at 2.40 Å (N–H···S 177°)", "H2, H4, H5, H6 and H7": "1 C at 1.08 to 1.09 Å", "H3": "1 N at 1.02 Å", "S": "1 C at 1.64 Å and 1 Cd at 2.74 Å (C–S–Cd 96°)"}, "lowest_mixture_of_other_formulas": [{"formula": "C", "share_of_atoms": 0.4}, {"formula": "(NH4)2S", "space_group": "Fm-3m", "share_of_atoms": 0.314, "formation_energy_eV_per_atom": -0.377, "structure_is_from": "OQMD"}, {"formula": "NH3", "space_group": "P2_13", "share_of_atoms": 0.229, "formation_energy_eV_per_atom": -0.365, "structure_is_from": "the Materials Project"}, {"formula": "CdS", "space_group": "P6_3mc", "share_of_atoms": 0.057, "formation_energy_eV_per_atom": -0.786, "structure_is_from": "the Materials Project"}], "energy_above_that_mixture_meV_per_atom": 196}, "measured": ["Measured at an unlisted temperature: a = 11.113 Å, b = 5.855 Å, c = 13.171 Å and β = 100.47° (Moon et al., Acta Crystallographica C, 2000; COD 2010817). The relaxed volume is 5.3% smaller. In the measured cell, the relaxed fractional coordinates put every atom but H within 0.18 Å of its measured place, and every H within 0.30 Å. A measured place of H is often rough, above all where it was found with X-rays, which hardly see H and put it too near the atom that it is bonded to. One C atom's nearest N in the measured crystal lies at 1.14 Å, and in the relaxed one those two lie 1.17 Å apart. Either the calculation or the measurement may be at fault, since published coordinates are often much less sure than the cell."], "notes_on_the_results": {"notes": ["DFT reaches this structure both by itself and after a learned potential has taken the relaxation's first steps. No distortion of lower symmetry was looked for, except any that an order of spins or orbitals brings, so the crystal may be unstable against one.", "Its volume ends 5% smaller than in the measured structure from which it began. The calculation leaves out thermal and zero-point expansion.", "The strongest bonds, judged by their lengths, form chains, and the shortest contact between those is H–H at 2.32 Å. Between atoms other than H it is N–S at 3.42 Å.", "No moments survive from a start with parallel spins.", "The band gap is direct, at Γ. The conduction bands are as low at a point near k = (0.07, 0, 0.18), to within 0.01 eV. Here k is in the reciprocal axes of the conventional cell."]}, "run_times": {"relaxation_and_ground_state": ["The learned potential PET-MAD, first guess at the structure, which DFT may not use (70 atoms): 37 s on 4 vCPUs (AMD EPYC).", "r²SCAN+rVV10 single point, 2 runs (70 atoms, 12 k-points, spin-polarised): 17 to 20 s each on 16 vCPUs (AMD EPYC).", "r²SCAN+rVV10 relaxation, 4 runs (70 atoms): from 14 s (8 k-points, 9 steps) to 35 s (12 k-points, 13 steps) on 16 vCPUs (AMD EPYC), summing to 94 s.", "r²SCAN+rVV10 single point with band energies, 2 runs (70 atoms, 16 k-points): 13 s (bands at 31 k-points) and 30 s (bands at 46 k-points) on 16 vCPUs (AMD EPYC).", "Together these used 49 vCPU-minutes."]}}